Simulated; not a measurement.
{"subject": "A step of wet etching: the Si–O bond of Si(OH)₂F–OH, attacked in water by HF with HCl, with 3 further water molecules", "context": "The molecule can be a dissolved product of etching. The etchant is met in HF–HCl cleans. Clusters and etchants are crossed systematically, so this needn't be a workable etch, and one step's rate isn't a film's etch rate.", "cluster_smiles": "O[Si:1](O)(F)[OH:2]", "etchant_smiles": "[FH:3].Cl", "numbered_atoms": "1 is the centre, 2 leaves it, and 3 or an atom like it attacks. Protons on N, O, S and halogens are free to move, so the names are of the starting forms.", "total_charge": 0, "method": {"search": "A learned potential (OrbMol-v2), with a correction for the solvent that we fitted to DFT, searched at random for the complexes, intermediates and saddles, with protons passing directly or by way of the other molecules. It kept only paths on which the named etchant breaks the named bond, though a water may bind the centre too, and which leave the cluster's other bonds whole. So an attack by another of the molecules, on another bond or on a capping group may be faster. Most of that search ran on a quicker network that we taught to copy the potential, which then refined the lowest. All structures are closed shells, so no path by way of radicals, or of the solid's own electrons and holes, was searched.", "structures_and_vibrations": "B3LYP-D4 in PySCF, in a C-PCM continuum of water with SMD's radii (but at least 2 Å for metals), then converged the lowest candidates, followed each saddle downhill to both its ends by relaxations in short steps, and gave the vibrations, by differences of its forces. Its basis is def2-SVP on H to F, and def2-TZVP on heavier atoms without the main groups' f functions, with diffuse functions on N, chalcogens and halogens. Every structure, vibration and energy here is from DFT or beyond. ", "energies": "Final energies are single points by PySCF, in the def2-TZVPD basis with density fitting, in SMD's continuum of water at 25 °C, with SMD18's radii for Br and I and at least 2 Å for each metal. Elements past Kr have def2's scalar-relativistic core potentials, and there is no other relativity, no spin–orbit coupling and no counterpoise correction. The second continuum is C-PCM, with 1.2 times the van der Waals radii (1.32 Å for H, and at least 2.4 Å for metals) and no surface tensions. The values in a vacuum are on the same structures. There most ions with two or more negative charges don't bind their last electrons, which only the basis holds in. CCSD(T) is a composite estimate of its basis limit in a vacuum, with ωB97M-V's solvation energy added: Hartree–Fock in quadruple zeta, MP2's correlation extrapolated from triple and quadruple zeta (both by PySCF), and Psi4's DLPNO-CCSD(T) less its local MP2 in triple zeta, with its normal cut-offs, but for a tight one on pairs and looser ones on triples. The bases are jun-cc-pV(n+d)Z for H, B to F and Al to Cl, cc-pwCVnZ for the d block, and aug-cc-pwCVnZ less its highest diffuse shell for the heavier p block, with core potentials from Cu on. The d block's outer cores and the heavier p block's d shells are correlated, and other cores are frozen. On 14 small reactions of ours, the local approximation was 0.014 eV (0.6% of their mean size) from canonical CCSD(T) on average, and at most 0.04 eV (3%), and bound every complex a little too weakly.", "charges_and_bond_orders": "Charges, Wiberg's bond orders (both in intrinsic atomic orbitals) and frontier levels are ωB97M-V's in SMD. Atoms are numbered by their lines in that point's own structure, and angles are in degrees.", "free_energies": "A free energy adds to each method's energy the zero-point and thermal terms of a rigid rotor and harmonic oscillator, with Grimme's free-rotor entropy for soft modes, at 1 mol/L. Each state is the lowest arrangement that was found for it, with no symmetry number or entropy of conformers, so values are for one bond. Changes of conformer and of hydrogen bonds, the moves of protons away from an intermediate's centre or within the reactants' and products' complexes, and a metal's uptake of water are all taken to be fast.", "barriers_and_rates": "The barrier is the largest rise in free energy along the path, from the separate reactants, their complex, or any intermediate that is reached before that rise's top. B3LYP-D4, with estimated thermal terms, judges which minima off the path are so reached. But where such a minimum seemed deep enough to raise the barrier, and its way in lay within about 30 kJ/mol of that top, ωB97M-V at 25 °C settles it for all methods. Every method's barrier is along the path that is lowest by ωB97M-V, which needn't be its own lowest. Rates are Eyring's, with no tunnelling or recrossing. The continuum is that of pure water at 25 °C at every temperature, which is a rough stand-in for a hot or concentrated bath, and its own entropy is counted in the energy. Bringing molecules together costs a gas's entropy here, so a barrier from the separate reactants probably grows too fast with temperature, by roughly 15 kJ/mol in 100 K, and these rates give no reliable activation energy."}, "known_errors": "These calculations missed their check against measurements, in every method. On 31 measured rates of molecules in water, ωB97M-V's barriers are 13 kJ/mol (17%) off on average, which is over a hundredfold in rate. It orders 49 of 53 clearly different pairs of molecules' rates rightly, but its differences are about as far off as the measured ones are large. Against 19 etch rates of Si, Ge and their compounds, each taken as one site's barrier, it's 27 kJ/mol (30%) off, and orders only 16 of 21 clear pairs rightly, so it doesn't predict selectivities. Its 22 activation energies are 30 kJ/mol (51%) too low on average. No molecule tested an oxidation, fluoride's attack on Si, or any bond of Si or Ge but Si–O, and nothing tested HfO₂, ZrO₂, a low-k film or any III–V compound but AlN. For Si–O bonds, ωB97M-V's barriers are 13 kJ/mol (19%) too high on average for four methylsiloxanes with H₃O⁺ and OH⁻, but 30 (30%) too low against six etch rates of silica. In our own tests, three new searches in place of the one, with an earlier and less thorough way of following them up, moved 102 barriers by 4 kJ/mol (6%) on average, 13 of them by over 10, and by at most 26. Converging and vibrating the structures again in a triple-zeta basis on every atom moved 21 smaller cases' barriers by 1.2 kJ/mol (1.4%) on average, and by at most 4. The forces leave out the grid's response. Adding it, on a finer grid, moved 34 structures' free energies by 0.3 kJ/mol on average (0.4% of a typical barrier), and by at most 3.", "separate_reactants": {"about": "The zero of every level is the cluster alone at 1 mol/L, and the etchant together with its waters at 1 mol/L, each in the continuum. That leaves out the coming together of Cl⁻, H₃O⁺ and HF from a dilute bath, whose free energy is +45 kJ/mol by ωB97M-V at 1 mol/L, from three waters round each.", "cluster": {"centre": "Si2", "centre's_charge": 2.03, "centre's_neighbours": [{"atoms": "Si2–O4", "group": "OH, which leaves", "length_ang": 1.617, "bond_order": 0.77, "charge": -0.91, "hydrogen_bonds_accepted": 0}, {"atoms": "Si2–O1", "group": "OH", "length_ang": 1.621, "bond_order": 0.77, "charge": -0.91, "hydrogen_bonds_accepted": 0, "angle_from_the_leaving_atom": 104}, {"atoms": "Si2–O3", "group": "OH", "length_ang": 1.624, "bond_order": 0.77, "charge": -0.92, "hydrogen_bonds_accepted": 0, "angle_from_the_leaving_atom": 110}, {"atoms": "Si2–F5", "group": "F", "length_ang": 1.612, "bond_order": 0.62, "charge": -0.59, "hydrogen_bonds_accepted": 0, "angle_from_the_leaving_atom": 111}], "highest_filled_eV": -11.903, "lowest_empty_eV": 0.567}, "etchant_with_its_waters": {"molecules": "Cl⁻ + HF + H₃O⁺ + 2 H₂O", "highest_filled_eV": -9.801, "imaginary_modes_counted_as_real_per_cm": ["38i"]}}, "mechanism": "associative: the centre takes a new group, and the bond breaks afterwards", "lowest_path_found": [{"point": "the reactants' complex", "molecules": "SiH₃O₃F + HF + Cl⁻ + H₃O⁺ + 2 H₂O", "free_energy_at_25_C_kJ_per_mol": {"ωB97M-V": 15.7, "PBE0-D3(BJ)": 10.6, "r²SCAN-D4": 11.1, "LC-ωPBE-D3(BJ)": 17.6, "CCSD(T)": 16.1, "ωB97M-V in C-PCM": 16.1}, "energy_without_thermal_terms_by_ωB97M-V_kJ_per_mol": -51.2, "centre": "Si2", "centre's_charge": 2.03, "centre's_neighbours": [{"atoms": "Si2–O5", "group": "OH, which leaves", "length_ang": 1.635, "bond_order": 0.72, "charge": -0.87, "hydrogen_bonds_accepted": 1}, {"atoms": "Si2–O1", "group": "OH", "length_ang": 1.606, "bond_order": 0.81, "charge": -0.92, "hydrogen_bonds_accepted": 0, "angle_from_the_leaving_atom": 110}, {"atoms": "Si2–O3", "group": "OH", "length_ang": 1.632, "bond_order": 0.74, "charge": -0.89, "hydrogen_bonds_accepted": 1, "angle_from_the_leaving_atom": 107}, {"atoms": "Si2–F4", "group": "F", "length_ang": 1.602, "bond_order": 0.64, "charge": -0.58, "hydrogen_bonds_accepted": 0, "angle_from_the_leaving_atom": 109}]}, {"point": "saddle 1", "what": "Between the two ends of its descents, Si2–F6 forms and H14 moves from F6 to O9.", "unstable_mode_per_cm": "210i", "that_mode_mostly_changes": ["Si2–F6", "F6–H14", "O9–H14"], "free_energy_at_25_C_kJ_per_mol": {"ωB97M-V": 43.8, "PBE0-D3(BJ)": 46.4, "r²SCAN-D4": 40.6, "LC-ωPBE-D3(BJ)": 48.9, "CCSD(T)": 47.6, "ωB97M-V in C-PCM": 50.1}, "energy_without_thermal_terms_by_ωB97M-V_kJ_per_mol": -28.0, "centre": "Si2", "centre's_charge": 1.98, "centre's_neighbours": [{"atoms": "Si2–O5", "group": "OH, which leaves", "length_ang": 1.657, "bond_order": 0.69, "charge": -0.87, "hydrogen_bonds_accepted": 1}, {"atoms": "Si2–O1", "group": "OH", "length_ang": 1.647, "bond_order": 0.72, "charge": -0.88, "hydrogen_bonds_accepted": 1, "angle_from_the_leaving_atom": 116}, {"atoms": "Si2–O3", "group": "OH", "length_ang": 1.63, "bond_order": 0.77, "charge": -0.9, "hydrogen_bonds_accepted": 0, "angle_from_the_leaving_atom": 119}, {"atoms": "Si2–F4", "group": "F", "length_ang": 1.626, "bond_order": 0.58, "charge": -0.61, "hydrogen_bonds_accepted": 0, "angle_from_the_leaving_atom": 97}, {"atoms": "Si2–F6", "group": "F", "length_ang": 2.248, "bond_order": 0.19, "charge": -0.61, "hydrogen_bonds_accepted": 1, "angle_from_the_leaving_atom": 81}], "other_changing_bonds": [{"atoms": "F6–H14", "length_ang": 1.227, "bond_order": 0.33}, {"atoms": "O9–H14", "length_ang": 1.132, "bond_order": 0.49}]}, {"point": "intermediate 1", "what": "an adduct", "molecules": "SiH₃O₃F₂⁻ + Cl⁻ + 2 H₃O⁺ + H₂O", "free_energy_at_25_C_kJ_per_mol": {"ωB97M-V": 22.5, "PBE0-D3(BJ)": 26.1, "r²SCAN-D4": 19.6, "LC-ωPBE-D3(BJ)": 29.2, "CCSD(T)": 22.5, "ωB97M-V in C-PCM": 33.2}, "energy_without_thermal_terms_by_ωB97M-V_kJ_per_mol": -64.4, "centre": "Si2", "centre's_charge": 1.97, "centre's_neighbours": [{"atoms": "Si2–O5", "group": "OH, which leaves", "length_ang": 1.697, "bond_order": 0.64, "charge": -0.85, "hydrogen_bonds_accepted": 1}, {"atoms": "Si2–O1", "group": "OH", "length_ang": 1.663, "bond_order": 0.73, "charge": -0.92, "hydrogen_bonds_accepted": 0, "angle_from_the_leaving_atom": 122}, {"atoms": "Si2–O3", "group": "OH", "length_ang": 1.696, "bond_order": 0.64, "charge": -0.85, "hydrogen_bonds_accepted": 1, "angle_from_the_leaving_atom": 117}, {"atoms": "Si2–F4", "group": "F", "length_ang": 1.699, "bond_order": 0.5, "charge": -0.65, "hydrogen_bonds_accepted": 0, "angle_from_the_leaving_atom": 91}, {"atoms": "Si2–F6", "group": "F", "length_ang": 1.722, "bond_order": 0.47, "charge": -0.63, "hydrogen_bonds_accepted": 1, "angle_from_the_leaving_atom": 88}]}, {"point": "saddle 2", "what": "Between the two ends of its descents, H13 moves from O9 to O5.", "unstable_mode_per_cm": "401i", "that_mode_mostly_changes": ["O9–H13", "O5–H13"], "free_energy_at_25_C_kJ_per_mol": {"ωB97M-V": 20.8, "PBE0-D3(BJ)": 23.8, "r²SCAN-D4": 16.8, "LC-ωPBE-D3(BJ)": 23.2, "CCSD(T)": 22.2, "ωB97M-V in C-PCM": 26.3}, "energy_without_thermal_terms_by_ωB97M-V_kJ_per_mol": -47.5, "note": "By ωB97M-V, with the thermal terms, it lies under a neighbouring minimum, and so is no barrier from that side.", "centre": "Si2", "centre's_charge": 1.98, "centre's_neighbours": [{"atoms": "Si2–O5", "group": "OH₂, which leaves", "length_ang": 1.732, "bond_order": 0.56, "charge": -0.76, "hydrogen_bonds_accepted": 0}, {"atoms": "Si2–O1", "group": "OH", "length_ang": 1.688, "bond_order": 0.65, "charge": -0.86, "hydrogen_bonds_accepted": 1, "angle_from_the_leaving_atom": 116}, {"atoms": "Si2–O3", "group": "OH", "length_ang": 1.659, "bond_order": 0.74, "charge": -0.91, "hydrogen_bonds_accepted": 0, "angle_from_the_leaving_atom": 121}, {"atoms": "Si2–F4", "group": "F", "length_ang": 1.687, "bond_order": 0.51, "charge": -0.65, "hydrogen_bonds_accepted": 0, "angle_from_the_leaving_atom": 87}, {"atoms": "Si2–F6", "group": "F", "length_ang": 1.694, "bond_order": 0.51, "charge": -0.65, "hydrogen_bonds_accepted": 0, "angle_from_the_leaving_atom": 88}], "other_changing_bonds": [{"atoms": "O5–H13", "length_ang": 1.195, "bond_order": 0.42}, {"atoms": "O9–H13", "length_ang": 1.217, "bond_order": 0.41}], "other_imaginary_modes_counted_as_real_per_cm": ["26i"]}, {"point": "intermediate 2", "what": "an adduct", "molecules": "SiH₄O₃F₂ + Cl⁻ + H₃O⁺ + 2 H₂O", "free_energy_at_25_C_kJ_per_mol": {"ωB97M-V": 8.8, "PBE0-D3(BJ)": 14.6, "r²SCAN-D4": 10.8, "LC-ωPBE-D3(BJ)": 15.1, "CCSD(T)": 5.5, "ωB97M-V in C-PCM": 7.5}, "energy_without_thermal_terms_by_ωB97M-V_kJ_per_mol": -70.0, "centre": "Si2", "centre's_charge": 1.99, "centre's_neighbours": [{"atoms": "Si2–O5", "group": "OH₂, which leaves", "length_ang": 1.859, "bond_order": 0.42, "charge": -0.71, "hydrogen_bonds_accepted": 0}, {"atoms": "Si2–O1", "group": "OH", "length_ang": 1.651, "bond_order": 0.74, "charge": -0.92, "hydrogen_bonds_accepted": 0, "angle_from_the_leaving_atom": 86}, {"atoms": "Si2–O3", "group": "OH", "length_ang": 1.674, "bond_order": 0.67, "charge": -0.86, "hydrogen_bonds_accepted": 1, "angle_from_the_leaving_atom": 89}, {"atoms": "Si2–F4", "group": "F", "length_ang": 1.628, "bond_order": 0.6, "charge": -0.6, "hydrogen_bonds_accepted": 0, "angle_from_the_leaving_atom": 86}, {"atoms": "Si2–F6", "group": "F", "length_ang": 1.683, "bond_order": 0.54, "charge": -0.64, "hydrogen_bonds_accepted": 0, "angle_from_the_leaving_atom": 178}]}, {"point": "saddle 3", "what": "Between the two ends of its descents, Si2–O5 breaks.", "unstable_mode_per_cm": "125i", "that_mode_mostly_changes": ["Si2–O5"], "free_energy_at_25_C_kJ_per_mol": {"ωB97M-V": 14.0, "PBE0-D3(BJ)": 19.8, "r²SCAN-D4": 15.8, "LC-ωPBE-D3(BJ)": 23.5, "CCSD(T)": 11.7, "ωB97M-V in C-PCM": 14.5}, "energy_without_thermal_terms_by_ωB97M-V_kJ_per_mol": -63.7, "centre": "Si2", "centre's_charge": 2.01, "centre's_neighbours": [{"atoms": "Si2–O5", "group": "OH₂, which leaves", "length_ang": 2.185, "bond_order": 0.26, "charge": -0.72, "hydrogen_bonds_accepted": 0}, {"atoms": "Si2–O1", "group": "OH", "length_ang": 1.642, "bond_order": 0.74, "charge": -0.89, "hydrogen_bonds_accepted": 1, "angle_from_the_leaving_atom": 83}, {"atoms": "Si2–O3", "group": "OH", "length_ang": 1.638, "bond_order": 0.74, "charge": -0.88, "hydrogen_bonds_accepted": 1, "angle_from_the_leaving_atom": 87}, {"atoms": "Si2–F4", "group": "F", "length_ang": 1.61, "bond_order": 0.63, "charge": -0.58, "hydrogen_bonds_accepted": 0, "angle_from_the_leaving_atom": 81}, {"atoms": "Si2–F6", "group": "F", "length_ang": 1.635, "bond_order": 0.57, "charge": -0.61, "hydrogen_bonds_accepted": 0, "angle_from_the_leaving_atom": 177}]}, {"point": "the products' complex", "molecules": "SiH₂O₂F₂ + H₃O⁺ + Cl⁻ + 3 H₂O", "free_energy_at_25_C_kJ_per_mol": {"ωB97M-V": -9.0, "PBE0-D3(BJ)": -9.1, "r²SCAN-D4": -10.4, "LC-ωPBE-D3(BJ)": -1.1, "CCSD(T)": -13.4, "ωB97M-V in C-PCM": -6.6}, "energy_without_thermal_terms_by_ωB97M-V_kJ_per_mol": -81.8, "centre": "Si2", "centre's_charge": 2.06, "centre's_neighbours": [{"atoms": "Si2–O5", "group": "OH₃, which leaves", "length_ang": 4.319, "bond_order": 0, "charge": -0.6, "hydrogen_bonds_accepted": 0}, {"atoms": "Si2–O1", "group": "OH", "length_ang": 1.612, "bond_order": 0.79, "charge": -0.91, "hydrogen_bonds_accepted": 1}, {"atoms": "Si2–O3", "group": "OH", "length_ang": 1.603, "bond_order": 0.82, "charge": -0.92, "hydrogen_bonds_accepted": 0}, {"atoms": "Si2–F4", "group": "F", "length_ang": 1.595, "bond_order": 0.64, "charge": -0.58, "hydrogen_bonds_accepted": 0}, {"atoms": "Si2–F6", "group": "F", "length_ang": 1.605, "bond_order": 0.63, "charge": -0.58, "hydrogen_bonds_accepted": 0}], "imaginary_modes_counted_as_real_per_cm": ["44i"]}], "barrier": {"at_25_C_kJ_per_mol": {"ωB97M-V": 43.8, "PBE0-D3(BJ)": 46.4, "r²SCAN-D4": 40.6, "LC-ωPBE-D3(BJ)": 48.9, "CCSD(T)": 47.6, "ωB97M-V in C-PCM": 50.1}, "range_over_the_methods_kJ_per_mol": 9.5, "that_range_as_percent_of_ωB97M-V's_barrier": 22, "by_ωB97M-V_it_runs": "from the separate reactants to saddle 1", "its_parts_by_ωB97M-V_kJ_per_mol": {"energy_in_a_vacuum": -54.2, "the_continuum": 26.3, "zero_point_energy": 16.8, "thermal_enthalpy": -2.6, "minus_T_times_entropy": 57.5}, "the_same_rise_by_the_structures'_B3LYP-D4_kJ_per_mol": 43.8}, "rates": [{"celsius": 25, "barrier_by_ωB97M-V_kJ_per_mol": 43.8, "log10_of_the_rate_per_second_with_1_mol_per_L_of_etchant_with_its_parts_together": {"ωB97M-V": 5.1, "PBE0-D3(BJ)": 4.7, "r²SCAN-D4": 5.7, "LC-ωPBE-D3(BJ)": 4.2, "CCSD(T)": 4.5, "ωB97M-V in C-PCM": 4.0}}, {"celsius": 80, "barrier_by_ωB97M-V_kJ_per_mol": 54.6, "log10_of_the_rate_per_second_with_1_mol_per_L_of_etchant_with_its_parts_together": {"ωB97M-V": 4.8, "PBE0-D3(BJ)": 4.4, "r²SCAN-D4": 5.3, "LC-ωPBE-D3(BJ)": 4.0, "CCSD(T)": 4.2, "ωB97M-V in C-PCM": 3.8}}], "net_reaction": {"about": "That bond's reaction with the neutral reagent, between separate molecules in the continuum with no explicit water, each at 1 mol/L but for water, which is pure. Against eight measured equilibria, ωB97M-V's net reactions are 28 kJ/mol (109%) too favourable for the four in which HF replaces a borate's OH, and 6 (47%) off on average for the rest. Against the NBS tables (Wagman et al., J. Phys. Chem. Ref. Data 11, Suppl. 2, 1982), ωB97M-V in SMD hydrates a lone HF 14 kJ/mol (43%) too weakly, and a water 4 kJ/mol (16%) too strongly, which by itself makes the side with HF too high.", "smiles": "F + O[Si](O)(O)F >> O + O[Si](O)(F)F", "free_energy_at_25_C_kJ_per_mol": {"ωB97M-V": -28.8, "PBE0-D3(BJ)": -27.6, "r²SCAN-D4": -31.4, "LC-ωPBE-D3(BJ)": -27.3, "CCSD(T)": -30.2, "ωB97M-V in C-PCM": -26.2}, "energy_without_thermal_terms_by_ωB97M-V_kJ_per_mol": -37.9}, "other_saddles_or_held_points": {"about": "These are the structures' own B3LYP-D4 energies, with no thermal terms, above the reactants' complex. None is on the paths above.", "list": [{"between": ["intermediate 1", "an adduct"], "is_a_saddle": true, "energy_kJ_per_mol": 30.7, "changing_bonds_ang": ["O–H 1.21", "O–H 1.20"]}, {"between": ["the reactants' complex", "an adduct"], "is_a_saddle": true, "energy_kJ_per_mol": 52.9, "changing_bonds_ang": ["Si–F 2.15", "O–H 1.40", "F–H 1.18", "O–H 1.17", "O–H 1.07"]}, {"between": ["the reactants' complex", "intermediate 2"], "is_a_saddle": true, "energy_kJ_per_mol": 55.3, "changing_bonds_ang": ["Si–F 2.18", "O–H 1.46", "F–H 1.15", "O–H 1.05", "O–H 1.20"]}]}, "starts_in_the_search": 9748, "series": ["Si–OH, with OH or F on the centre, in which what changes is the number of F groups on the centre", "Si(OH)₂F–OH with each etchant"], "structures_ang": {"the separate cluster": ["O -1.087 -1.129 0.441", "Si -0.142 0.113 -0.001", "O 1.451 -0.195 -0.054", "O -0.678 0.520 -1.471", "F -0.366 1.325 1.038", "H -0.945 -1.585 1.284", "H 1.980 -0.239 0.757", "H -0.212 1.190 -1.994"], "the reactants' complex": ["O -0.252 1.668 1.430", "Si -0.413 2.105 -0.107", "O -1.735 1.518 -0.863", "F -0.463 3.706 -0.128", "O 0.894 1.612 -0.958", "F 0.051 -2.170 -1.800", "Cl -1.209 -1.098 2.301", "O 1.925 -0.838 -0.711", "O -1.863 -1.310 -0.720", "O 1.816 -1.511 1.707", "H -0.571 0.779 1.744", "H 1.223 -1.402 -1.175", "H 0.981 1.859 -1.894", "H -1.698 -1.334 0.261", "H -2.618 1.849 -0.630", "H 1.609 0.108 -0.786", "H 1.906 -1.099 0.308", "H -0.844 -1.777 -1.306", "H -1.929 -0.351 -0.932", "H 2.320 -0.912 2.281", "H 0.869 -1.401 1.977"], "saddle 1": ["O -0.225 0.743 1.546", "Si 1.091 1.324 0.745", "O 2.474 1.602 1.562", "F 0.571 2.856 0.582", "O 1.180 0.959 -0.869", "F 1.804 -0.801 0.917", "Cl -0.879 -2.486 -2.282", "O -2.573 0.850 0.022", "O 0.449 -2.658 0.392", "O -1.157 0.459 -2.036", "H -0.176 -0.171 1.863", "H 2.987 0.815 1.801", "H 1.653 0.136 -1.072", "H 1.090 -1.757 0.630", "H -1.099 -0.552 -2.158", "H -1.855 0.881 0.696", "H -3.000 1.722 0.051", "H -0.002 -2.566 -0.512", "H -0.261 -2.724 1.055", "H -0.254 0.736 -1.689", "H -1.816 0.634 -1.243"], "intermediate 1": ["O -2.781 -0.067 -2.014", "Si -1.769 -0.181 -0.699", "O -1.475 1.154 0.306", "F -3.080 -0.666 0.267", "O -0.934 -1.613 -0.338", "F -0.415 0.307 -1.645", "Cl 1.388 -0.414 3.188", "O 2.111 0.575 -0.849", "O 1.493 -1.608 0.443", "O 0.860 1.704 1.158", "H -2.341 0.210 -2.830", "H -2.110 1.246 1.034", "H -1.439 -2.227 0.218", "H 2.881 0.832 -1.380", "H 1.030 1.044 1.914", "H 1.326 0.558 -1.439", "H 1.908 -0.852 -0.083", "H 0.507 -1.649 0.121", "H 1.473 -1.291 1.408", "H 1.470 1.418 0.407", "H -0.103 1.520 0.815"], "saddle 2": ["O -1.807 -0.298 1.003", "Si -1.788 0.569 -0.445", "O -3.016 1.586 -0.903", "F -0.929 1.800 0.325", "O -0.390 0.347 -1.444", "F -2.528 -0.704 -1.282", "Cl 2.459 1.293 2.058", "O 0.510 -0.947 1.961", "O 1.910 0.796 -0.881", "O 1.598 -2.183 0.004", "H -2.290 -1.138 0.958", "H -2.913 2.498 -0.593", "H 0.736 0.615 -1.144", "H 0.917 -1.493 1.184", "H 2.073 1.026 0.085", "H 1.116 -0.136 2.068", "H -0.409 -0.634 1.645", "H 0.960 -2.663 -0.549", "H 2.270 1.527 -1.412", "H -0.416 -0.392 -2.073", "H 1.938 -1.470 -0.565"], "intermediate 2": ["O -0.371 1.984 -1.876", "Si 0.688 1.923 -0.611", "O 1.620 0.567 -0.303", "F 0.681 3.065 0.549", "O -0.703 1.133 0.337", "F 1.930 2.700 -1.439", "Cl -0.361 0.416 3.262", "O 1.243 -1.309 1.433", "O -0.423 -2.885 0.383", "O -1.947 -0.913 -0.779", "H -0.003 2.358 -2.691", "H 2.525 0.602 -0.652", "H -1.186 0.359 -0.085", "H -0.601 0.946 1.318", "H -2.896 -0.940 -0.574", "H 1.440 -0.607 0.722", "H 0.727 -0.810 2.150", "H -0.030 -3.467 -0.287", "H 0.582 -1.995 1.002", "H -1.020 -2.270 -0.110", "H -1.897 -0.857 -1.748"], "saddle 3": ["O 2.027 -0.479 -0.305", "Si 1.071 -0.129 -1.594", "O -0.458 0.409 -1.362", "F 1.441 -0.789 -3.016", "O 0.294 -2.141 -1.245", "F 1.732 1.336 -1.893", "Cl -2.635 -1.633 -0.586", "O -0.768 1.848 0.904", "O -2.387 0.196 1.943", "O 1.583 1.380 1.796", "H 1.905 -1.357 0.089", "H 0.411 -2.744 -1.999", "H -2.500 -0.462 1.212", "H 0.170 1.729 1.324", "H -1.206 -0.219 -1.193", "H -1.419 1.198 1.394", "H -0.669 -2.188 -1.001", "H -2.000 -0.303 2.681", "H 1.907 0.743 1.121", "H 2.188 2.138 1.748", "H -0.687 1.468 -0.016"], "the products' complex": ["O -1.618 0.220 0.538", "Si -1.857 0.799 -0.947", "O -1.834 -0.258 -2.152", "F -3.278 1.522 -0.967", "O 1.772 -0.058 1.234", "F -0.812 1.988 -1.210", "Cl 0.606 -2.047 -2.328", "O 0.153 1.691 2.177", "O 2.118 0.484 -1.232", "O -0.010 -1.911 0.711", "H -1.107 -0.629 0.661", "H 1.596 1.262 -1.490", "H 1.165 -0.860 1.154", "H -1.054 -0.870 -2.272", "H 1.191 0.676 1.662", "H 0.015 1.643 3.136", "H -0.654 1.306 1.773", "H 1.948 0.222 0.251", "H 1.673 -0.282 -1.670", "H -0.199 -2.730 1.196", "H 0.188 -2.167 -0.226"]}, "run_times": ["search by a learned potential (OrbMol-v2) plus a model of solvation, 2 runs (13 to 21 atoms): 255 to 890 s each on 16 vCPUs (AMD EPYC, Intel Xeon).", "convergence of saddles, with the descents to their ends, by B3LYP-D4 in C-PCM water, in PySCF, 6 runs (21 atoms): 320 to 588 s each on 8 vCPUs (AMD EPYC, Intel Xeon).", "relaxation of the lowest candidates by B3LYP-D4 in C-PCM water, in PySCF, 4 runs (21 atoms): 218 to 944 s each on 8 vCPUs (AMD EPYC, Intel Xeon).", "vibrations by B3LYP-D4 in C-PCM water, in PySCF, 7 runs (21 atoms): 356 to 572 s each on 16 vCPUs (AMD EPYC, Intel Xeon).", "def2-TZVPD single points in PySCF, in four functionals in SMD water, and in ωB97M-V also in C-PCM and a vacuum, 15 runs (2 to 21 atoms): 11 to 727 s each on 4 vCPUs (AMD EPYC, Intel Xeon).", "search by a learned potential (OrbMol-v2) plus a model of solvation, 4 runs (2 to 8 atoms): 10 to 142 s each on 4 vCPUs (AMD EPYC).", "relaxation of the lowest candidates by B3LYP-D4 in C-PCM water, in PySCF, 5 runs (2 to 13 atoms): 12 to 258 s each on 4 vCPUs (AMD EPYC).", "vibrations by B3LYP-D4 in C-PCM water, in PySCF, 5 runs (2 to 13 atoms): 7 to 166 s each on 4 vCPUs (AMD EPYC)."]}